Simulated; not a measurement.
{"formula": "CsLiAgCl3", "space_group": "Cmcm", "property": "refractive index and optical absorption", "method": {"name": "r²SCAN+rVV10 by independent particles, moved to HSE06's gap, without excitons, local fields, phonons or spin–orbit coupling", "program": "dft", "known_error": "In our tests on 54 crystals with direct gaps over 1.2 eV, it missed the refractive index measured below the gap by 3% on average, while Abbe numbers were about a quarter too high, and absorption near the edge was often only half the measured."}, "notes": ["The onsets rest on HSE06's gap, which is too narrow in such halides, and leave out excitons, which lower a real edge and so take back part of that error. In our tests on five, that gap lay from 1.5 eV under the measured edge of absorption to 0.3 above it.", "The remaining notes are on the crystal's structure and ground state.", "r²SCAN+rVV10 puts Cu's and Ag's filled d levels too high, so such a compound's gap is typically 1 to 2 eV too narrow, and can close."], "structure": {"cell": {"a": 7.068, "b": 12.524, "c": 7.02}, "sites": [["Cs", "4c", 0, 0.2396, 0.25], ["Li", "4c", 0, 0.5486, 0.25], ["Ag", "4c", 0, 0.9375, 0.25], ["Cl", "4c", 0, 0.734, 0.25], ["Cl", "8e", 0.2631, 0, 0]], "relaxed_in": "r²SCAN+rVV10", "starting_structure": "a calculated one from the Alexandria database"}, "values": {"refractive_index_at_long_wavelengths": 1.74, "electronic_permittivity": 3.02, "refractive_index_at_589_nm": 1.76, "refractive_index_at_589_nm_by_polarisation": {"along a": 1.78, "along b": 1.75, "along c": 1.77}, "birefringence_at_long_wavelengths": 0.022, "birefringence_at_589_nm": 0.025, "abbe_number": 41, "onset_of_direct_absorption_at_1_per_μm_eV": 5.07, "onset_above_band_gap_eV": 0.79, "onset_of_direct_absorption_at_10_per_μm_eV": 6.2, "direct_absorption_at_589_nm_per_μm": 0, "efficiency_of_an_ideal_solar_cell_0.5_μm_thick_by_direct_absorption_percent": 0.0}, "ground_state": {"method": "r²SCAN+rVV10", "program": "dft", "energy_above_hull_meV_per_atom": 23, "magnetic_order": "none"}, "notes_on_the_results": {"notes": ["Every transition is moved up by 0.92 eV, which makes the least direct gap 4.28 eV, as in HSE06. That is also its band gap.", "The transition across r²SCAN+rVV10's least direct gap, at Γ, is forbidden or nearly so: its Kane energy 2|p|²/m is under 0.01 eV. The first transition at that point whose mean Kane energy is 1 eV or more lies 1.02 eV higher.", "Direct absorption that is under 1 per μm, but can still matter in a thick piece, begins at the least direct gap of 4.28 eV.", "Some polarisation reaches 1 per μm at 4.88 eV, and at 5.29 eV all of them do, a spread of 0.42 eV. By axis, it is first reached at 5.25 eV along a, 4.88 eV along b and 5.29 eV along c.", "Up to 11 eV, the mean ε₂, smoothed by 0.1 eV, has a peak of 4.2 at 9.4 eV."]}, "run_times": {"this_property": ["HSE06 single point with band energies (12 atoms, 3×3×3 k-mesh, bands at 4 k-points): 7 s on 16 vCPUs (AMD EPYC).", "r²SCAN+rVV10 single point with independent-particle optics (12 atoms, 72 k-points, 36-point k-mesh for the optics, 109 bands, k·p interpolation between the k-points): 49 s on 4 vCPUs (Intel Xeon).", "r²SCAN+rVV10 single point with independent-particle optics (12 atoms, 72 k-points, 1 k-point for the optics, 25 empty bands): 15 s on 4 vCPUs (AMD EPYC).", "Together these used 6.1 vCPU-minutes."]}}